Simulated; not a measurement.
{"reaction": "AlCl2(NHtBu) → AlCl2 + NHtBu", "what": "Loss of NHtBu from (tert-butylamido)dichloroaluminium as a radical, in the gas", "ligands": {"NHtBu": "tert-butylamido"}, "about": "Each species is calculated as one uncharged molecule in vacuum, in its lowest form found, whatever its form in a real solid, liquid or vapour. Molecules are chosen to fill series, and some have never been made.", "series": ["Loss of NHtBu from MCl2(NHtBu) as a radical, in the gas", "Loss of X from AlCl2X as a radical, in the gas", "Loss of NHtBu from Al(NHtBu)Z2 as a radical, in the gas"], "method": {"program": "The DFT code, in Gaussian basis sets, with all electrons and scalar relativity (X2C).", "structures": "Shapes, conformers and spins were searched with the learned potential OrbMol-v2. The lowest few of each spin were then relaxed in PBE0-D3(BJ), which also gave the harmonic vibrations. That used x2c-TZVPPall on C and H, and the energies' basis on other atoms.", "energies": "Single points on those structures, each with a search for lower electronic states, in x2c-TZVPPall (quadruple zeta from K on) with added diffuse functions, and with no counterpoise correction. Open shells are unrestricted, and so is a singlet where that lowers it. Each species has the spin that is lowest in ωB97M-V, which is the main method. ωB97M(2) is a double hybrid.", "CCSD(T)": "On restricted Hartree–Fock orbitals, in x2c-TZVPPall, plus MP2's change on going to x2c-QZVPPall with added diffuse functions. Hf to Hg instead have cc-pwCVTZ-PP and cc-pwCVQZ-PP, with core potentials. The valence is correlated, with any shells just under it, and the rest is frozen. It isn't extrapolated to a complete basis.", "thermal_terms": "An ideal gas at 1 bar, of rigid rotors with PBE0-D3(BJ)'s unscaled harmonic vibrations. The entropy of modes under about 100 cm⁻¹ is damped by Grimme's formula. Only one conformer counts, so entropies and free energies of floppy molecules are rough. All the methods share these terms, and the spin–orbit shift.", "charges_and_bond_orders": "Intrinsic charges and spin populations come from the DFT code's own form of intrinsic atomic orbitals, and bond orders are Wiberg–Mayer indices in similar orbitals.", "spin_orbit_coupling": "Only degenerate radicals' first-order lowering is counted, from their PBE0 orbitals, or for a free atom from the DFT code's built-in PBE atom."}, "check_against_measurements": "This reaction counts as unchecked, as the check had too few cases like it. On 36 measured main-group bond enthalpies (nearly all to H, halogens or alkyls, and none of them to Ga or In), ωB97M-V is off by a mean of 10 kJ/mol (3.1%), and passes the marks that were set beforehand.", "check_of_the_search": "Of 139 random reactions that were searched again, with 2.5 times the effort and other random starts, 0 of 263 species and 2 of 32 saddles came out over 4 kJ/mol lower. The largest fall in a barrier was 41 kJ/mol (13%). The reaction enthalpies moved by a mean of 0.1 kJ/mol (0.04%). That leaves out 1 whose repeat hadn't ended.", "products_less_reactants": {"enthalpy_at_298_K_kJ_per_mol": {"ωB97M-V": 424.2, "PBE0-D3(BJ)": 397.4, "r²SCAN-D4": 390.4, "ωB97M(2)": 422.1, "CCSD(T)": 421.3}, "agreement": "The 5 values agree on its sign. They span 34 kJ/mol, or 8% of ωB97M-V's.", "its_parts_kJ_per_mol": {"ωB97M-V electronic energy": 436.6, "spin–orbit shift": 0.0, "PBE0-D3(BJ) zero-point energy": -14.0, "heating to 298 K": 1.6}, "PBE0-D3(BJ)_entropy_at_298_K_J_per_mol_K": 190, "ωB97M-V_Gibbs_energy_at_1_bar_kJ_per_mol": {"298 K": 368, "500 K": 327, "700 K": 287}, "D3(BJ)_dispersion's_part_of_PBE0's_value_kJ_per_mol": 12.4}, "the_broken_bond_in_PBE0-D3(BJ)": {"ligand": "NHtBu", "distances_Å": {"Al–N": 1.749}, "bond_order": 0.95, "relaxed_force_constant_N_per_m": 419, "ligand's_intrinsic_charge_e": -0.34, "ligand's_Bader_charge_e": -0.77, "electronic_energy_to_part_the_unrelaxed_fragments_kJ_per_mol": 412, "their_relaxation_afterwards_kJ_per_mol": {"the rest": 0, "the ligand": -3}}, "ceilings_on_the_rate": {"method": "A rough ceiling, as no path was searched: the equilibrium constant, times the rate at which the two products would rejoin if every collision of hard spheres 5 Å across did so, and at most kT/h. A barrier to rejoining, a change of spin or the need to line up makes the real rate lower, perhaps by powers of ten. It's the forward rate alone, in the high-pressure limit, so a small molecule at a reactor's pressure can be far slower, and a surface far faster. The rates aren't checked against measurements, and an error of 10 kJ/mol changes one 8-fold at 300 °C. The methods share their entropies, whose error can be tenfold too, and isn't in the spread.", "200 °C": {"log10_of_the_rate_per_s": {"ωB97M-V": -26.9, "PBE0-D3(BJ)": -24.0, "r²SCAN-D4": -23.2, "ωB97M(2)": -26.7, "CCSD(T)": -26.6}, "spread_across_methods_in_powers_of_ten": 3.7, "in_ωB97M-V": {"set_by": "the products' parting", "ΔH_kJ_per_mol": 423, "log10_of_the_prefactor_of_exp(−ΔH/RT)_per_s": 19.8}}, "300 °C": {"log10_of_the_rate_per_s": {"ωB97M-V": -18.7, "PBE0-D3(BJ)": -16.3, "r²SCAN-D4": -15.6, "ωB97M(2)": -18.5, "CCSD(T)": -18.4}, "spread_across_methods_in_powers_of_ten": 3.1, "in_ωB97M-V": {"set_by": "the products' parting", "ΔH_kJ_per_mol": 422, "log10_of_the_prefactor_of_exp(−ΔH/RT)_per_s": 19.7}}, "400 °C": {"log10_of_the_rate_per_s": {"ωB97M-V": -13.0, "PBE0-D3(BJ)": -10.9, "r²SCAN-D4": -10.3, "ωB97M(2)": -12.8, "CCSD(T)": -12.7}, "spread_across_methods_in_powers_of_ten": 2.6, "in_ωB97M-V": {"set_by": "the products' parting", "ΔH_kJ_per_mol": 421, "log10_of_the_prefactor_of_exp(−ΔH/RT)_per_s": 19.7}}}, "species": [{"species": "AlCl2(NHtBu)", "name": "(tert-butylamido)dichloroaluminium", "formula": "C4H10AlCl2N", "spin": "singlet", "starts_relaxed": {"by the learned potential": 32, "by DFT, until clearly higher": 2}, "in_PBE0-D3(BJ)": {"bonds_to_the_centre": [{"ligand": "Cl", "count": 2, "distances_Å": {"Al–Cl": 2.088}, "bond_order": 0.93, "relaxed_force_constant_N_per_m": 261, "ligand's_intrinsic_charge_e": -0.37}, {"ligand": "NHtBu", "count": 1, "distances_Å": {"Al–N": 1.749}, "bond_order": 0.95, "relaxed_force_constant_N_per_m": 419, "ligand's_intrinsic_charge_e": -0.34}], "angles_degrees": {"Cl–Al–Cl": [117], "Cl–Al–N": [116, 127]}, "centre's_charge_e": {"intrinsic": 1.08, "Bader": 2.41}, "dipole_moment_D": 2.78, "highest_filled_level_eV": -7.29, "orbital_gap_eV": 6.41, "zero_point_energy_kJ_per_mol": 372.9, "entropy_at_298_K_J_per_mol_K": 431, "strongest_harmonic_infrared_bands_[cm⁻¹,km/mol]": [[558, 59], [597, 164], [1058, 61], [1271, 149], [3135, 60]], "atoms_Å": "Al 0.000 0.000 0.000; Cl 1.050 0.581 -1.709; Cl 0.349 1.072 1.752; C -1.603 -3.589 0.606; C -2.007 -2.117 0.640; C -1.942 -1.604 2.069; C -3.431 -1.964 0.107; N -1.092 -1.351 -0.203; H -2.282 -4.196 1.210; H -0.590 -3.715 0.990; H -1.629 -3.973 -0.417; H -0.934 -1.701 2.477; H -2.619 -2.177 2.704; H -2.234 -0.554 2.127; H -4.137 -2.545 0.703; H -3.495 -2.313 -0.927; H -3.736 -0.916 0.130; H -1.106 -1.705 -1.152"}}, {"species": "AlCl2", "name": "aluminium dichloride", "formula": "AlCl2", "spin": "doublet", "⟨S²⟩_in_ωB97M-V": 0.751, "starts_relaxed": {"by the learned potential": 8, "by DFT, until clearly higher": 3}, "in_PBE0-D3(BJ)": {"bonds_to_the_centre": [{"ligand": "Cl", "count": 2, "distances_Å": {"Al–Cl": 2.101}, "bond_order": 1.0, "relaxed_force_constant_N_per_m": 241, "ligand's_intrinsic_charge_e": -0.36}], "angles_degrees": {"Cl–Al–Cl": [119]}, "centre's_charge_e": {"intrinsic": 0.72, "Bader": 1.63}, "centre's_intrinsic_spin_population": 0.83, "dipole_moment_D": 1.49, "highest_filled_level_eV": -6.72, "orbital_gap_eV": 3.38, "zero_point_energy_kJ_per_mol": 7.0, "entropy_at_298_K_J_per_mol_K": 290, "strongest_harmonic_infrared_bands_[cm⁻¹,km/mol]": [[144, 7], [456, 46], [571, 169]], "atoms_Å": "Al 0.000 0.000 0.000; Cl 0.997 0.455 -1.792; Cl 0.917 -1.303 1.369"}}, {"species": "NHtBu", "name": "tert-butylaminyl radical", "formula": "C4H10N", "smiles": "CC(C)(C)[NH]", "spin": "doublet", "⟨S²⟩_in_ωB97M-V": 0.754}], "run_times": ["search over shapes, conformers and spins, with the learned potential OrbMol-v2, 3 runs (3 to 18 atoms): 9 to 168 s each on 4 vCPUs (AMD EPYC, Intel Xeon).", "PBE0-D3(BJ) relaxations and vibrations, in the DFT code (18 atoms): 159 s on 8 vCPUs (AMD EPYC).", "single points in four functionals, with PBE0's charges and bond orders, in the DFT code (18 atoms): 93 s on 8 vCPUs (AMD EPYC).", "PBE0-D3(BJ) relaxations and vibrations, in the DFT code, 2 runs (3 to 15 atoms): 31 to 48 s each on 4 vCPUs (AMD EPYC).", "single points in four functionals, with PBE0's charges and bond orders, in the DFT code, 2 runs (3 to 15 atoms): 10 to 65 s each on 4 vCPUs (AMD EPYC).", "CCSD(T) in a triple-zeta basis, and MP2 in a quadruple-zeta one, in the DFT code, 2 runs (15 to 18 atoms): 133 to 340 s each on 16 vCPUs (AMD EPYC).", "CCSD(T) in a triple-zeta basis, and MP2 in a quadruple-zeta one, in the DFT code (3 atoms): 8 s on 4 vCPUs (AMD EPYC).", "PBE0-D3(BJ) single points of the two unrelaxed fragments, in the DFT code (15 atoms): 9 s on 4 vCPUs (AMD EPYC)."]}